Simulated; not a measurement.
{"formula": "Ba3Sb2O6", "space_group": "C2/m", "property": "Bader charges", "method": {"name": "r²SCAN, with Bader's analysis of the density", "program": "our DFT code", "known_error": "In our tests on over 100 crystals, our DFT code's and VASP's mean charges of an element differed by 0.01 e in the median, and by about 0.3 e at most, in perchlorates, where our DFT code's match a calculation with all the electrons."}, "notes": ["A Bader charge is not an oxidation state: in a salt it's usually smaller, and in an alloy it also counts how the atoms share the space.", "Our own script averages the atoms' charges, and gives any maximum of the density on a bond between two like atoms of a non-metal or metalloid to those atoms.", "The values leave out spin–orbit coupling.", "The remaining notes are on the crystal's structure and ground state.", "The gap in r²SCAN is typically 20 to 30% too narrow, by our tests."], "caution": "The crystal's structure or ground state is in some doubt; see the notes after the results.", "structure": {"cell": {"a": 6.326, "b": 6.496, "c": 10.371, "beta": 104.54}, "sites": [["Ba", "2a", 0, 0, 0], ["Ba", "4i", 0.1782, 0, 0.3623], ["Sb", "4i", 0.3971, 0, 0.8126], ["O", "4i", 0.2745, 0, 0.6165], ["O", "8j", 0.1127, 0.2784, 0.8079]], "relaxed_in": "r²SCAN", "starting_structure": "a calculated one from the Alexandria database"}, "values": {"mean_charges_e": {"Ba": 1.57, "Sb": 1.81, "O": -1.39}, "mean_basin_volumes_Å3": {"Ba": 25.3, "Sb": 17.5, "O": 15.9}}, "ground_state": {"method": "r²SCAN", "program": "our DFT code", "energy_above_hull_meV_per_atom": 94, "magnetic_order": "none"}, "notes_on_the_results": {"notes": ["The remaining notes are on the crystal's structure and ground state.", "The crystal lies 94 meV per atom above another structure of this formula, a measured one (COD 7222747) in space group P-1."]}, "run_times": {"this_property": ["Our DFT code, r²SCAN single point with Bader charges (11 atoms, 192 k-points): 18 s on 4 vCPUs (AMD EPYC)."]}}